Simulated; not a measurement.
{"formula": "ScZr2Ru", "space_group": "P4mm", "property": "orbital make-up of the electronic states", "method": {"name": "r²SCAN, with Löwdin's projections of the states", "program": "our DFT code", "known_error": "In our tests on 61 crystals, our DFT code and VASP agreed within 0.05 eV on a centre and 1 point on a share nine times in ten, but another choice of orbitals often changes a share by 10 to 60% of itself, and typically moves a centre by 0.1 eV, or by 0.3 for an early metal's d and 0.7 for a metal's p."}, "notes": ["Our DFT code projects the states on free atoms' orbitals, made orthogonal by Löwdin's method, and our own script averages over energy, so counts and shares are approximate.", "A shell's centre is the mean energy of the middle 80% of its filled states, over all its element's atoms, and its marks are the means around their 10% and 90% points. Its count includes its share of the bonds, so a formally empty shell has one too.", "Energies are from the Fermi level, and states are counted down to −12 eV, or −17 for Sc 3d and Zr 4d. A shell may have gaps between its marks, so its centre is a mean and needn't be a level. Weight in a distant band can pull a mark far out, and the centre too.", "Densities of states are of both spins, and are converged to about 5%, except beside narrow peaks and in dips. Those at the Fermi level are averaged over about 0.1 eV, so beside a steep edge they take in its tail.", "The rest of the states lies in shells that aren't named, such as most elements' outer s, or in no orbital, as between the atoms. Most metals' empty p shells aren't projected on, so their neighbours' counts and shares take in part of that weight.", "The d shell of Sc is wide enough to take in part of the neighbours' states, so its weight in the filled states and at the Fermi level can be too high."], "structure": {"cell": {"a": 3.256, "c": 7.707}, "sites": [["Sc", "1a", 0, 0, 0], ["Zr", "1a", 0, 0, 0.4071], ["Zr", "1b", 0.5, 0.5, 0.6828], ["Ru", "1b", 0.5, 0.5, 0.2006]], "relaxed_in": "r²SCAN", "starting_structure": "a calculated one from the Alexandria database"}, "values": {"filled_shells": {"Sc 3d": {"electrons_per_atom": 1.7, "centre_eV": -1.89, "lower_mark_eV": -3.4, "upper_mark_eV": -0.4}, "Zr 4d": {"electrons_per_atom": 3.1, "centre_eV": -1.58, "lower_mark_eV": -3.4, "upper_mark_eV": -0.4}, "Ru 4d": {"electrons_per_atom": 7.5, "centre_eV": -2.46, "lower_mark_eV": -3.6, "upper_mark_eV": -1.2}}, "states_at_the_fermi_level_per_eV_per_atom": 0.7, "mean_states_per_eV_per_atom_in_ranges_from_the_fermi_level": {"−1.5 to 0 eV": 0.96, "−0.3 to 0 eV": 0.63, "0 to 0.3 eV": 0.97, "0 to 1.5 eV": 0.91}, "shares_at_the_fermi_level_percent": {"Zr 4d": 55, "Sc 3d": 17, "Ru 4d": 8, "the rest": 20}, "states_at_the_fermi_level_per_eV_per_atom_of_its_element": {"Sc 3d": 0.49, "Zr 4d": 0.77, "Ru 4d": 0.21}}, "ground_state": {"method": "r²SCAN", "program": "our DFT code", "energy_above_hull_meV_per_atom": 45, "magnetic_order": "none"}, "notes_on_the_results": {"notes": ["Within 1.5 eV of the Fermi level the density of states, per eV and atom and averaged over about 0.1 eV, is highest (1.23) at +0.70 eV. Within 1.5 eV of the Fermi level it is lowest (0.62) at −0.20 eV."]}, "run_times": {"this_property": ["Our DFT code, r²SCAN single point with density of states (4 atoms, 605 k-points, 3,600-point k-mesh for the density of states): 20 s on 4 vCPUs (AMD EPYC)."]}}